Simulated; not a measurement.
{"formula": "BaLa2WO7", "space_group": "P2_1/c", "property": "dielectric response", "method": {"name": "r²SCAN perturbation theory, at 0 K", "program": "dft", "known_error": "In our tests against measurements, in r²SCAN, electronic permittivities under 5, in transition metals' compounds, were typically 10% off (4 crystals), and static ones from 20 to 40 were 16% off (20, mostly measured at room temperature)."}, "notes": ["The indices and the reflectance, at normal incidence, hold well below the gap and above the vibrations, and the polarisability is by Clausius and Mossotti's relation. A single permittivity is a mean over directions, and the single index and the reflectance follow from the mean electronic permittivity. The principal indices are listed lowest first, and the birefringence is their spread.", "Tensors have x along a and y in the plane of a and b, and a Born tensor is that of the atom at its site's listed position, with a row for each direction of the field. An element's sites are numbered in the structure's order.", "The listed frequencies are harmonic, at Γ and transverse, with each degenerate set given once. Stability away from Γ wasn't calculated.", "The values leave out spin–orbit coupling.", "The remaining notes are on the crystal's structure and ground state.", "In a wide-gap oxide of Ti, V, Nb, Ta, Mo or W, the gap in r²SCAN is typically 0 to 15% below the measured edge of absorption, by our tests."], "caution": "Some of these results are doubtful; see the notes after them.", "values": {"static_permittivity": 28.4, "electronic_permittivity": 4.57, "ionic_permittivity": 23.8, "refractive_index": 2.14, "principal_refractive_indices": [2.118, 2.14, 2.158], "birefringence": 0.041, "reflectance_below_the_gap": 0.132, "electronic_polarisability_Å3_per_formula_unit": 21.0, "static_permittivity_tensor": [[27.6, 0, -2.7], [0, 31.5, 0], [-2.7, 0, 26.1]], "electronic_permittivity_tensor": [[4.56, 0, -0.09], [0, 4.58, 0], [-0.09, 0, 4.58]], "born_charges_e": [{"site": "Ba", "mean": 2.9, "tensor": [[2.94, 0.12, -0.27], [0.11, 2.98, 0.27], [0.04, 0.27, 2.78]]}, {"site": "La1", "mean": 4.57, "tensor": [[4.53, 0.06, 0.15], [0.1, 3.99, 0.07], [0.03, -0.28, 5.18]]}, {"site": "La2", "mean": 4.1, "tensor": [[3.64, -0.43, 0.04], [-0.3, 4.58, 0.1], [-0.37, 0.2, 4.09]]}, {"site": "W", "mean": 7.04, "tensor": [[7.17, 0.02, -0.33], [0.11, 7.15, 0.05], [-0.06, 0, 6.81]]}, {"site": "O1", "mean": -2.63, "tensor": [[-4.52, 0, 0.03], [-0.18, -1.69, 0], [-0.19, 0.01, -1.7]]}, {"site": "O2", "mean": -2.64, "tensor": [[-1.91, -0.03, 0.14], [-0.06, -2.69, 0.72], [0.25, 0.92, -3.33]]}, {"site": "O3", "mean": -2.55, "tensor": [[-1.83, -0.16, 0.24], [-0.23, -3.32, 0.92], [0.33, 0.94, -2.49]]}, {"site": "O4", "mean": -2.79, "tensor": [[-1.97, -0.16, 0.17], [-0.11, -3.42, 1.33], [0.06, 1.15, -2.98]]}, {"site": "O5", "mean": -2.62, "tensor": [[-1.94, 0.05, 0.07], [0.06, -2.62, -1.6], [-0.03, -1.3, -3.31]]}, {"site": "O6", "mean": -2.6, "tensor": [[-3.7, -0.22, -0.44], [-0.02, -1.94, 0.26], [-0.27, 0.23, -2.18]]}, {"site": "O7", "mean": -2.77, "tensor": [[-2.42, 0.17, 0.2], [0.14, -3.03, -0.12], [0.21, -0.08, -2.88]]}], "infrared_active_frequencies_cm-1": [59, 60, 78, 78, 84, 89, 96, 103, 103, 109, 114, 116, 124, 126, 137, 137, 147, 147, 157, 158, 172, 174, 180, 185, 204, 220, 241, 257, 259, 271, 278, 280, 293, 301, 306, 310, 318, 324, 339, 340, 347, 374, 386, 402, 412, 426, 430, 452, 461, 464, 506, 523, 529, 529, 541, 548, 562, 586, 589, 661, 662, 783, 791], "permittivity_that_each_adds": [1.16, 0.71, 0.44, 0.06, 1.37, 0.0, 0.01, 0.07, 0.56, 0.0, 0.15, 0.96, 0.99, 2.92, 1.93, 0.65, 0.1, 0.03, 0.1, 1.12, 0.52, 0.05, 1.02, 0.2, 0.04, 0.04, 0.23, 0.1, 0.02, 0.31, 1.41, 0.01, 0.64, 1.19, 0.51, 1.93, 0.11, 0.58, 0.08, 0.06, 0.09, 0.08, 0.01, 0.02, 0.01, 0.01, 0.05, 0.02, 0.0, 0.02, 0.05, 0.2, 0.07, 0.04, 0.26, 0.24, 0.03, 0.0, 0.17, 0.0, 0.04, 0.01, 0.0], "other_optical_frequencies_cm-1": [52, 65, 67, 70, 79, 88, 97, 100, 102, 106, 112, 116, 124, 125, 128, 128, 132, 133, 141, 143, 159, 162, 165, 180, 181, 195, 195, 205, 226, 238, 245, 246, 262, 264, 272, 282, 296, 314, 315, 330, 331, 351, 362, 369, 409, 416, 419, 427, 429, 437, 439, 478, 488, 495, 528, 529, 532, 537, 544, 550, 584, 601, 618, 685, 786, 788], "highest_polar_longitudinal_frequency_cm-1": 791}, "structure": {"cell": {"a": 8.906, "b": 5.84, "c": 12.881, "beta": 105.07}, "sites": [["Ba", "4e", 0.0176, 0.0174, 0.3654], ["La", "4e", 0.3042, 0.5127, 0.4162], ["La", "4e", 0.4333, 0.0176, 0.6319], ["W", "4e", 0.2182, 0.0264, 0.1616], ["O", "4e", 0.0045, 0.0263, 0.1572], ["O", "4e", 0.1931, 0.2383, 0.0418], ["O", "4e", 0.2051, 0.7305, 0.5692], ["O", "4e", 0.2423, 0.189, 0.7479], ["O", "4e", 0.2648, 0.6457, 0.7927], ["O", "4e", 0.4425, 0.0471, 0.1784], ["O", "4e", 0.4949, 0.2381, 0.4901]], "relaxed_in": "r²SCAN", "starting_structure": "a calculated one from the Materials Project"}, "ground_state": {"method": "r²SCAN", "program": "dft", "energy_above_hull_meV_per_atom": 0, "magnetic_order": "none"}, "notes_on_the_results": {"notes": ["The k-mesh may be coarse for the vibrations. It wasn't refined further, since a small error in their forces would change the static permittivity by under 4%.", "Of the 23.8 that the ions add to the mean permittivity, 2.92 comes from the vibration at 126 cm⁻¹ (kinetic energy 51% La, 25% O and 15% W), 1.93 from that at 137 cm⁻¹ (51% La, 30% O and 17% W) and 1.93 from that at 310 cm⁻¹ (71% O and 27% W). The lowest vibration that adds 0.1 or more is at 59 cm⁻¹ (46% Ba, 30% La, 12% O and 12% W), and adds 1.16. The polar vibrations' mean frequency, weighted by what each adds and taken over inverse squares, is 124 cm⁻¹.", "The lowest optical vibration's kinetic energy is 48% Ba, 26% W, 16% La and 10% O, and the highest one's 100% O.", "The structure's symmetry forbids piezoelectricity.", "The remaining notes are on the crystal's structure and ground state.", "The crystal's relaxation began in space group Pc with 44 atoms in the primitive cell, and ended within 0.03 Å of the higher symmetry of space group P2_1/c."]}, "run_times": {"this_property": ["r²SCAN DFPT Γ-point phonons, permittivity and Born charges with their ground state (44 atoms, 18 k-points, further k-points of its own for the field's response): 5.8 min on 16 vCPUs (Intel Xeon)."]}}